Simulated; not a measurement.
{"formula": "K2Ag2GeS4", "space_group": "Fddd", "property": "barrier to an ion's migration", "of": {"ion": "Ag", "charge": 1, "mechanism": "vacancy", "path": "the easiest that leads in all three directions"}, "method": {"name": "r²SCAN in a supercell, on paths from nudged elastic bands in the learned potential PET-MAD", "program": "The DFT code, with UPET 0.3.1 and ASE 3.30 for the paths", "known_error": ""}, "notes": ["The barrier is the least energy, above the lowest form of one isolated vacancy, at which the hops that were found join into one network in three directions. The energy to make the vacancy, its binding to other defects, and zero-point motion are left out.", "The supercell has 54 atoms and repeats every 11.7 Å, with the crystal's lattice held. The vacancy is made by removing Ag⁺, against a uniform background charge, so no polaron goes with it.", "The potential's own figures come from structures that the learned potential PET-MAD relaxed and DFT didn't. The potential was trained on r²SCAN, and has no notion of charge.", "The search follows a limited number of forms and hops, and can miss a lower path.", "Fixed settings of the search for hops, unless a run says otherwise: BFGS relaxes the defect's forms to 0.015 eV/Å or for 150 steps, whichever comes first. Each hop is first relaxed halfway along, in up to 5 of the roomiest ways past the atoms in between. Only hops that may bear on a barrier, and a few more, get a band, by one of those ways. Another way gets one only if its middle lies below that band's top, so a lower way can be missed. A band starts with 5 to 9 images between its ends, and has springs of 1 eV/Å² and the improved tangent. FIRE moves it to 0.3 eV/Å or for 25 steps, and then, with its top image climbing and looser limits for the others, to 0.04 eV/Å or for 80 steps. A band that passes a resting place is split there. A top image that hasn't settled is then moved on its own, by BFGS. A hop is given up if its ends relax to other places, if over 0.12 eV/Å is left on its top image, or if an atom jumps over 2.2 Å between images. In a larger cell BFGS relaxes each form and saddle to 0.01 eV/Å or for 110 steps, with a saddle kept from moving along its unstable mode, or along its band if none is found. It counts as lost there if its fastest atom's distance to one of its 4 nearest neighbours changes by over 0.3 Å. Any band still running 120 minutes into the search is stopped, and so is any relaxation at 180 minutes.", "Fixed settings of the denser bands in PET-MAD: up to 12 hops that still have no saddle, and may decide the easiest path or the barrier that was asked for, get such bands from two starts, and keep the lower. Those have 7 to 35 images between their ends, whatever number the run has set, and springs of 5 eV/Å². FIRE moves them whole for up to 250 steps, and only then do their top images climb, by BFGS. They are given up 220 minutes into the search, and in this potential the search's other two limits on time are 180 minutes longer than usual.", "Fixed settings of DFT's correction of a hop: it takes up to 10 quasi-Newton steps, which start from the potential's force constants and move no atom over 0.2 Å. They end once the next is predicted to change the energy by under 0.02 eV, or 0.06 after the last that is allowed, and that change is added. A saddle whose first forces reach 0.15 eV/Å (rms) is also tested by a step off it, if any step is left.", "The remaining notes are on the crystal's structure and ground state.", "The crystal's relaxation began in space group C2/c with 18 atoms in the primitive cell, and ended within 0.03 Å of the higher symmetry of space group Fddd.", "r²SCAN puts Cu's and Ag's filled d levels too high, so such a compound's gap is typically 0.6 to 1.1 eV too narrow, and can close."], "caution": "Some of these results are doubtful; see the notes after them.", "values": {"barrier_in_all_three_directions_eV": 0.9, "hops_calculated_in_DFT": [{"between": "two Ag sites", "length_Å": 4.3, "saddle_above_the_lowest_form_eV": 0.9}, {"between": "two Ag sites", "length_Å": 4.3, "saddle_above_the_lowest_form_eV": 0.9}], "neighbours_of_the_moving_ion": {"at_the_limiting_saddle": "2 S at 2.30 Å and 2 K at 3.36 to 3.42 Å", "nearest_other_atom_there": "S at 3.66 Å", "nearest_S_there_had_they_not_moved": "1.83 to 1.89 Å", "nearest_S_when_it_is_on_its_lattice_site": "2 at 2.41 Å"}, "by_the_learned_potential_alone": {"barrier_in_all_three_directions_without_size_correction_eV": 0.92, "energies_along_the_limiting_hop_without_size_correction_eV": [0.0, 0.08, 0.37, 0.79, 0.91, 0.91, 0.92, 0.78, 0.34, 0.09, 0.0], "limiting_hop_bows_by_Å": 0.2}}, "structure": {"origin_choice": 2, "cell": {"a": 6.378, "b": 13.378, "c": 21.075}, "sites": [["K", "16g", 0.125, 0.125, 0.3123], ["Ag", "16g", 0.125, 0.125, 0.5516], ["Ge", "8a", 0.125, 0.125, 0.125], ["S", "32h", 0.0668, 0.273, 0.4357]], "relaxed_in": "r²SCAN", "starting_structure": "a measured one from the Crystallography Open Database"}, "ground_state": {"method": "r²SCAN", "program": "dft", "energy_above_hull_meV_per_atom": 0, "magnetic_order": "none"}, "notes_on_the_results": {"notes": ["The path also needs 1 other kind of hop, with a lower saddle, which this calculation left to the potential.", "The barrier isn't corrected for the strain between the defect and its periodic copies, which is often worth 0.1 eV. The potential's correction, from a cell of 324 atoms (21.1 Å), wasn't applied, since not every form and saddle could be followed into that cell.", "On the potential's vacancy and saddle, r²SCAN found forces of 0.06 eV/Å (rms). Relaxing them in r²SCAN moved atoms by up to 0.07 Å. That took 1 step for the vacancy and 1 step for the saddle.", "Of 5 candidate hops, the potential has a finished band for 3. With no correction for the cell's size, it has the limiting hop's top at 0.92 eV. The lowest hop that this calculation left to the potential is one of 3.09 Å along c, with its top at 0.08 eV. Those with no finished band include one of 6.23 Å, whose roughly relaxed middle lies at 1.72 eV.", "The easiest path takes 0.90 eV, by a calculation that rests partly on structures which only the potential relaxed.", "In the supercell the potential has 0.91 eV for the saddle that limits its own easiest path, and on the same structures, with no atom moved, a second potential, PET-OMat, has 0.83 eV."]}, "run_times": {"this_property": ["The learned potential PET-MAD, relaxations and nudged elastic bands for a vacancy's hops, then single points of the smaller cell in PET-OMat (53 atoms, at least 3 paths, minima and saddles relaxed again with 323 atoms): 1.8 min on 16 vCPUs (Intel Xeon).", "The learned potential PET-MAD, finite-difference Hessian to precondition DFT's steps, 3 runs (53 atoms): 34 to 45 s each on 4 vCPUs (AMD EPYC), summing to 2.0 min.", "r²SCAN single point, 6 runs (53 atoms, 1 k-point, charged cell): 16 to 26 s each on 4 vCPUs, summing to 2.1 min.", "Together these used 45 vCPU-minutes."]}}